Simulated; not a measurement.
{"film": "borophosphosilicate glass with three B and two P to 14 Si", "guest": "Ru", "charge": "0", "method": "Plane-wave PAW DFT in our DFT code, at Γ, in fixed periodic cells with one added atom of the guest. Many starts were proposed by a learned potential, and r²SCAN found every structure here, with a cutoff of 330 eV, coarse grids and a held total spin. Energies are single points at those structures, with a free spin and the program's search for lower electronic states, in r²SCAN, r²SCAN+rVV10 and PBEsol at 570 eV, and in HSE06 and DD-PBE0 at 510 eV. (The cutoffs are smooth, and the program's warnings quote their upper ends, 10% higher.) Another method may prefer another site, spin or path than r²SCAN's. DD-PBE0 is PBE0 with 1/ε∞ of exact exchange, here 0.46. A full shell with a wide gap was tested for a magnetic state only in r²SCAN. There is no spin–orbit coupling, and no thermal or zero-point term. A cell's highest filled and lowest empty Kohn–Sham levels are given where they lie at the guest, shifted for its images, which can put them outside the gap.", "cells": "The film is modelled by 5 periodic cells, with no surface, which were chosen from 12 for a low energy and a wide gap. Each was built from chosen groups, with no dangling bond, by Wooten, Winer and Weaire's bond switching on our own rough springs, at a chosen 2.18 g/cm³, so its chemistry is assumed, and a deposited film has more defects. The learned potential PET-MAD-S 1.6 then relaxed each, with or without a brief anneal, and kept whichever of 40 or more local disturbances lowered it, and r²SCAN+rVV10 relaxed it to zero stress. This record uses 2 of them.", "check_against_measurements": "This film and charge haven't been checked. In the method's main check, which it missed, singly charged ions' barriers in SiO₂ and As₂Se₃ were about a quarter too low. Six looser comparisons were from 56% too low to 31% too high, and four disputed or doubtful measurements were missed by factors of 2 to 9.", "known_errors": "Cells' barriers scatter by a median 21% of their mean. A missed chain leaves a barrier too high, and a missed site too low. Searched twice as hard from another seed, 11 barriers under 2.8 eV moved by a mean of 7% (37% at worst). Higher ones are usually too high: 11 moved by a mean of 12% (39% at worst), mostly downwards. The RPA, at r²SCAN's structures, differed from 113 full shells' barriers by a mean of 4%, and VASP's r²SCAN from 14 barriers by 1%. In cells four times as large, 9 barriers at charge +1 moved by a mean of 1.4%, and 3 other saddles weren't found again. Real films have rarer and deeper traps, and other defects, than a few small cells do.", "film_alone": {"atoms_in_a_cell": {"Si": 28, "B": 6, "P": 4, "O": 75}, "density_g_per_cm3": 2.26, "r²SCAN_permittivity_at_Γ_as_a_median_of_three_cells": {"static": 3.95, "optical": 2.19}, "gap_at_Γ_eV": {"r²SCAN": 5.89, "r²SCAN+rVV10": 5.76, "PBEsol": 5.25, "HSE06": 7.01, "DD-PBE0": 9.91}}, "definitions": "A cell's barrier is the highest top on the lowest chain of hops found that takes the guest from its lowest site to a site at least 10 Å away, and counts from the lowest site. The search, in r²SCAN, pulled the guest from the low sites in many directions, ran elastic bands between some of them, converged the saddles that mattered, and relaxed to both sides of each. The other methods were run only at the first site and r²SCAN's one or two highest tops, so they can miss their own highest. It's that atom's own barrier, with no field and no other defect. The charge is the whole cell's, and the barrier has no correction for its images. The film's strain energy is that of its atoms as they stand, with the guest taken away, over the untouched film. Its lasting change compares the last site with the first, each emptied and relaxed. Two of the film's atoms count as bonded up to 0.33 Å over their covalent radii's sum, unless both are Si, Ge, B or P and they share two or more N, O or C neighbours. A bond is listed as broken or made only if their distance also changes by over 0.5 Å, and a metal's contacts with metals, Si or Ge aren't listed.", "this_charge's_mean_energy_over_the_stablest_at_mid-gap_eV": {"r²SCAN": 0.17, "HSE06": 0.71}, "mean_barrier_eV": {"r²SCAN": 1.84, "r²SCAN+rVV10": 1.84, "PBEsol": 1.83, "HSE06": 1.87, "DD-PBE0": 1.91}, "methods_spread_percent_of_r²SCAN's": 4, "methods_agree_on_the_cells'_order": false, "rates": {"about": "log₁₀ of the rate a second of such a move, from each method's mean barrier, with an assumed prefactor of 10¹³ a second, no field, and the film and the charge unchanged. An error of 0.2 eV is 1.5 powers of ten at 400 °C.", "100 °C": {"r²SCAN": -11.9, "r²SCAN+rVV10": -11.9, "PBEsol": -11.7, "HSE06": -12.3, "DD-PBE0": -12.8, "r²SCAN's_slowest_and_fastest_cells": [-12.8, -10.8]}, "400 °C": {"r²SCAN": -0.8, "r²SCAN+rVV10": -0.8, "PBEsol": -0.7, "HSE06": -1.0, "DD-PBE0": -1.3, "r²SCAN's_slowest_and_fastest_cells": [-1.3, -0.2]}}, "by_cell": {"cell 1": {"search": "199 pulls and 7 bands met 100 sites and 20 converged saddles, in 10,343 force calls, of which the last 3,942 gained little or nothing.", "barrier_eV": {"r²SCAN": 1.76, "r²SCAN+rVV10": 1.78, "PBEsol": 1.94, "HSE06": 1.8, "DD-PBE0": 1.87}, "r²SCAN": {"lowest_site": {"film's_bonds_changed": {"broken": {"Si–O": 1}}, "neighbours_Å": "O 1.95, O 2.08, Si 2.23", "guest's_Bader_charge_e": 0.27, "cell's_moment_μB": 2.0, "guest's_Hirshfeld_moment_μB": 1.84, "highest_filled_level": {"over_the_film's_valence_edge_eV": 3.13, "share_on_the_guest": 0.71}, "lowest_empty_level": {"over_the_film's_valence_edge_eV": 4.27, "share_on_the_guest": 0.82}, "film's_strain_energy_eV": 5.63, "atoms_within_3.6_Å_of_the_guest_xyz": "O 1.01 1.67 -0.01; O -1.18 -1.67 0.39; Si 1.87 -0.95 -0.75; O -1.14 1.90 2.13; O 0.75 0.47 3.12; O 1.60 -2.12 -1.88; O -1.97 1.44 -2.16; O 2.71 -1.77 0.43; O 3.01 0.03 -1.47; O -0.98 -1.89 -2.62; Si 1.41 3.02 -0.68; P -1.31 -3.14 0.29"}, "highest_top": {"distance_from_the_lowest_site_Å": 6.1, "film's_bonds_changed_since_then": {"made": {"Si–O": 1}}, "neighbours_Å": "B 2.09, O 2.29, O 2.36, O 2.69", "guest's_Bader_charge_e": 0.29, "cell's_moment_μB": 2.0, "guest's_Hirshfeld_moment_μB": 1.89, "highest_filled_level": {"over_the_film's_valence_edge_eV": 3.44, "share_on_the_guest": 0.86}, "lowest_empty_level": {"over_the_film's_valence_edge_eV": 4.98, "share_on_the_guest": 0.38}, "film's_strain_energy_eV": 0.92, "atoms_within_3.6_Å_of_the_guest_xyz": "B -2.04 0.32 0.35; O -1.69 1.48 -0.45; O 2.03 -0.23 1.18; O -0.03 -0.78 2.57; O 0.86 -1.05 -2.48; O -2.24 0.48 1.74; O -2.85 -0.61 -0.32; Si -0.99 2.92 -0.25; Si 1.53 -1.10 2.53; Si -1.65 -0.69 2.67; O 0.45 3.03 -0.98; Si 2.24 -0.21 -2.35; O 3.04 -0.65 -1.00; O 1.93 1.34 -2.34; P 3.45 -0.40 0.48"}, "hops": [{"top_eV": 1.27, "neighbours_at_the_top_Å": "O 2.06, O 2.26, O 2.42, Si 2.45, Si 2.61", "next_site_eV": 0.99, "neighbours_there_Å": "O 2.07, O 2.19, Si 2.30, O 2.55", "guest_moves_Å": 1.5, "film's_largest_move_Å": 1.0}, {"top_eV": 1.72, "neighbours_at_the_top_Å": "O 2.04, O 2.24, Si 2.35", "next_site_eV": 1.25, "neighbours_there_Å": "O 2.12, B 2.14, O 2.22", "guest_moves_Å": 4.0, "film's_largest_move_Å": 1.2, "lesser_sites_passed": 2}, {"top_eV": 1.58, "neighbours_at_the_top_Å": "O 2.08, B 2.20, O 2.32", "next_site_eV": 1.26, "neighbours_there_Å": "O 2.08, B 2.24, O 2.25", "guest_moves_Å": 1.1, "film's_largest_move_Å": 0.5}, {"top_eV": 1.76, "neighbours_at_the_top_Å": "B 2.09, O 2.29, O 2.36, O 2.69", "next_site_eV": 1.0, "neighbours_there_Å": "O 2.13, O 2.18, Si 2.23", "guest_moves_Å": 4.7, "film's_largest_move_Å": 1.2, "lesser_sites_passed": 4}, {"top_eV": 1.66, "neighbours_at_the_top_Å": "O 2.13, O 2.23, Si 2.81", "next_site_eV": 0.95, "neighbours_there_Å": "O 1.97, O 2.19, Si 2.29, O 2.38", "guest_moves_Å": 1.6, "film's_largest_move_Å": 1.7, "lesser_sites_passed": 1}, {"top_eV": 1.75, "neighbours_at_the_top_Å": "O 2.24, Si 2.29, O 2.42, O 2.50, O 2.59, O 2.62", "next_site_eV": 0.72, "neighbours_there_Å": "O 2.09, O 2.15, Si 2.30, O 2.36", "guest_moves_Å": 3.0, "film's_largest_move_Å": 1.5, "lesser_sites_passed": 1}], "film's_bonds_changed_at_the_end": {"broken": {"Si–O": 1}, "made": {"Si–O": 2}}, "lasting_change_in_the_film_eV": 0.3}}, "cell 2": {"search": "12 paths that a learned potential proposed, 132 pulls (9 of them drawing together atoms of the film that had lost a bond) and 8 bands met 120 sites and 41 converged saddles, in 10,099 force calls, of which the last 3,896 gained little or nothing.", "barrier_eV": {"r²SCAN": 1.91, "r²SCAN+rVV10": 1.9, "PBEsol": 1.71, "HSE06": 1.95, "DD-PBE0": 1.94}, "r²SCAN": {"lowest_site": {"film's_bonds_changed": {"broken": {"P–O": 1}}, "neighbours_Å": "O 1.95, P 2.18, O 2.18", "guest's_Bader_charge_e": 0.76, "cell's_moment_μB": 2.0, "guest's_Hirshfeld_moment_μB": 1.8, "highest_filled_level": {"over_the_film's_valence_edge_eV": 2.38, "share_on_the_guest": 0.69}, "lowest_empty_level": {"over_the_film's_valence_edge_eV": 3.75, "share_on_the_guest": 0.84}, "film's_strain_energy_eV": 5.38, "atoms_within_3.6_Å_of_the_guest_xyz": "O 1.87 -0.16 -0.53; P -0.02 2.05 -0.74; O -0.54 -1.87 -0.98; O -0.70 2.99 0.17; O -0.63 2.10 -2.26; O 1.46 2.58 -1.10; Si 2.48 -0.71 -1.88; P 0.20 -2.62 -2.03; O -2.77 0.63 -1.78; O 1.62 -2.09 -2.30; O -2.44 -1.81 1.93"}, "highest_top": {"distance_from_the_lowest_site_Å": 6.5, "film's_bonds_changed_since_then": {"made": {"P–O": 1}}, "neighbours_Å": "B 2.10, O 2.15, O 2.34, Si 2.50, O 2.54", "guest's_Bader_charge_e": 0.35, "cell's_moment_μB": 2.0, "guest's_Hirshfeld_moment_μB": 1.89, "highest_filled_level": {"over_the_film's_valence_edge_eV": 3.15, "share_on_the_guest": 0.78}, "lowest_empty_level": {"over_the_film's_valence_edge_eV": 4.24, "share_on_the_guest": 0.82}, "film's_strain_energy_eV": 1.56, "atoms_within_3.6_Å_of_the_guest_xyz": "B 1.72 0.64 1.01; O 0.99 -0.53 -1.83; O -1.57 -0.67 1.59; Si -2.46 0.14 0.43; O 1.02 1.88 1.33; O -2.26 -0.53 -1.04; O 2.61 0.73 -0.16; O -2.15 1.76 0.57; Si 2.59 -0.07 -1.55; O 2.21 -0.01 2.16; B 0.56 -1.62 -2.60; Si -1.93 -0.62 -2.61; O -0.77 -1.74 -2.86; O -1.36 0.75 -3.21"}, "hops": [{"top_eV": 1.25, "neighbours_at_the_top_Å": "O 2.12, O 2.24, O 2.42, Si 2.48", "next_site_eV": 0.66, "neighbours_there_Å": "O 1.92, O 2.17, Si 2.27", "guest_moves_Å": 2.3, "film's_largest_move_Å": 1.6, "lesser_sites_passed": 3}, {"top_eV": 1.67, "neighbours_at_the_top_Å": "O 2.14, O 2.41, O 2.50", "next_site_eV": 0.78, "neighbours_there_Å": "O 1.95, O 2.17, Si 2.24", "guest_moves_Å": 4.2, "film's_largest_move_Å": 1.5, "lesser_sites_passed": 4}, {"top_eV": 1.77, "neighbours_at_the_top_Å": "O 2.20, O 2.38, Si 2.46", "next_site_eV": 1.34, "neighbours_there_Å": "B 2.12, O 2.29, O 2.37, O 2.39", "guest_moves_Å": 2.7, "film's_largest_move_Å": 1.3, "lesser_sites_passed": 1}, {"top_eV": 1.91, "neighbours_at_the_top_Å": "B 2.10, O 2.15, O 2.34, Si 2.50, O 2.54", "next_site_eV": 1.23, "neighbours_there_Å": "O 2.11, Si 2.34, O 2.41, O 2.42, O 2.43", "guest_moves_Å": 3.2, "film's_largest_move_Å": 1.5, "lesser_sites_passed": 3}, {"top_eV": 1.87, "neighbours_at_the_top_Å": "O 2.02, O 2.14, O 2.59, Si 2.66", "next_site_eV": 0.78, "neighbours_there_Å": "O 2.04, O 2.06, B 2.21, Si 2.36", "guest_moves_Å": 2.0, "film's_largest_move_Å": 1.3, "lesser_sites_passed": 1}, {"top_eV": 1.47, "neighbours_at_the_top_Å": "O 2.10, Si 2.40, O 2.46, O 2.52, O 2.57", "next_site_eV": 0.87, "neighbours_there_Å": "O 1.97, Si 2.25, O 2.34, O 2.43", "guest_moves_Å": 3.7, "film's_largest_move_Å": 1.7, "lesser_sites_passed": 7}], "film's_bonds_changed_at_the_end": {"broken": {"Si–O": 1}, "made": {"P–O": 1}}, "lasting_change_in_the_film_eV": 0.11}}}, "doubts": ["Some of these results are doubtful; see the notes after them."], "notes_on_the_results": {"doubts": ["At the highest top in cell 2, the program questions the state or energy in PBEsol (changed_orbitals)."]}, "run_times": ["further relaxations at one charge, in r²SCAN at the searches' cutoff, in our DFT code, 2 runs (114 atoms): 4,876 to 8,507 s each on 16 vCPUs (Intel Xeon).", "a stretch of the search for hops, in r²SCAN at the searches' cutoff, in our DFT code, 5 runs (114 atoms): 7,601 to 11,246 s each on 16 vCPUs (AMD EPYC, Intel Xeon, Intel Xeon 6975P-C).", "a stretch of the search for hops, in r²SCAN at the searches' cutoff, in our DFT code, 2 runs (114 atoms): 1,073 to 1,917 s each on one H100.", "single points in r²SCAN, with the search for lower states, in our DFT code, 8 runs (113 to 114 atoms): 47 to 1,545 s each on 8 vCPUs (AMD EPYC, Intel Xeon).", "single points in r²SCAN, then r²SCAN+rVV10, then PBEsol, with the search for lower states, in our DFT code, 6 runs (114 atoms): 186 to 613 s each on 8 vCPUs (AMD EPYC, Intel Xeon).", "single points in HSE06, then DD-PBE0, with the search for lower states, in our DFT code, 6 runs (114 atoms): 38 to 72 s each on one H100.", "relaxations of the film with the guest taken out, in r²SCAN at the searches' cutoff, in our DFT code, 2 runs (113 atoms): 748 to 1,279 s each on 4 vCPUs (Intel Xeon).", "searches for saddles and their ends with a learned potential, and not DFT, 2 runs (114 atoms): 562 to 784 s each on one shared H100.", "saddles from proposed paths, in r²SCAN at the searches' cutoff, in our DFT code (114 atoms): 18,305 s on 16 vCPUs (Intel Xeon).", "bands that could complete a lower chain, in r²SCAN at the searches' cutoff, in our DFT code (114 atoms): 112 s on one H100."]}